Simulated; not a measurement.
{"formula": "C8H10FNO4", "space_group": "C2", "property": "Bader charges", "method": {"name": "r²SCAN+rVV10, with Bader's analysis of the density", "program": "our DFT code", "known_error": "In our tests on over 100 crystals, our DFT code's and VASP's mean charges of an element differed by 0.01 e in the median, and by about 0.3 e at most, in perchlorates, where our DFT code's match a calculation with all the electrons."}, "notes": ["Sites are numbered by element in the order of the structure's list, and are given only where an element's atoms differ by 0.05 e or more.", "A Bader charge is not an oxidation state: in a salt it's usually smaller, and in an alloy it also counts how the atoms share the space.", "Our own script averages the atoms' charges, and gives any maximum of the density on a bond between two like atoms of a non-metal or metalloid to those atoms.", "The remaining notes are on the crystal's structure and ground state.", "In a crystal of molecules, the gap in r²SCAN+rVV10 was typically 35 to 45% narrower than by G₀W₀ in our tests."], "structure": {"cell": {"a": 19.746, "b": 5.695, "c": 7.283, "beta": 96.31}, "sites": [["C", "4c", 0.0085, 0, 0.2642], ["C", "4c", 0.0801, 0.9226, 0.2699], ["C", "4c", 0.089, 0.702, 0.1565], ["C", "4c", 0.0985, 0.6899, 0.362], ["C", "4c", 0.1574, 0.6722, 0.083], ["C", "4c", 0.1588, 0.4213, 0.0011], ["C", "4c", 0.1732, 0.6498, 0.4171], ["C", "4c", 0.2096, 0.7186, 0.2509], ["H", "4c", 0.0484, 0.2732, 0.7808], ["H", "4c", 0.0442, 0.6286, 0.0789], ["H", "4c", 0.0609, 0.6078, 0.4381], ["H", "4c", 0.118, 0.0605, 0.2714], ["H", "4c", 0.1237, 0.8362, 0.832], ["H", "4c", 0.1714, 1.0115, 0.9849], ["H", "4c", 0.1826, 0.4673, 0.4583], ["H", "4c", 0.2091, 0.8024, 0.8711], ["H", "4c", 0.221, 0.9062, 0.261], ["H", "4c", 0.2574, 0.6255, 0.2474], ["O", "4c", 0.0008, 0.2292, 0.2394], ["O", "4c", 0.0385, 0.863, 0.7243], ["O", "4c", 0.125, 0.3898, 0.8478], ["O", "4c", 0.1926, 0.2682, 0.0967], ["N", "4c", 0.1655, 0.8407, 0.9307], ["F", "4c", 0.1985, 0.7874, 0.5702]], "relaxed_in": "r²SCAN+rVV10", "starting_structure": "a measured one from the Crystallography Open Database"}, "values": {"mean_charges_e": {"C": 0.52, "H": 0.27, "O": -1.26, "N": -1.17, "F": -0.69}, "charges_of_unlike_sites_e": {"C1": 1.68, "C2": -0.07, "C3": -0.05, "C4": -0.02, "C5": 0.33, "C6": 1.77, "C7": 0.55, "C8": 0.0, "H1": 0.66, "H2": 0.09, "H3": 0.12, "H4": 0.1, "H5": 0.53, "H6": 0.52, "H7": 0.08, "H8": 0.49, "H9": 0.06, "H10": 0.06, "O1": -1.22, "O2": -1.26, "O3": -1.28, "O4": -1.28}, "mean_basin_volumes_Å3": {"C": 7.1, "H": 4.4, "O": 17.4, "N": 11.8, "F": 15.1}}, "ground_state": {"method": "r²SCAN+rVV10", "program": "our DFT code", "energy_above_hull_meV_per_atom": 206, "magnetic_order": "none"}, "notes_on_the_results": {"notes": ["The basins leave out 3% of the cell, where the density is under 0.001 electrons per bohr³."]}, "run_times": {"this_property": ["Our DFT code, r²SCAN+rVV10 single point with Bader charges (48 atoms, 135 k-points): 21 s on 16 vCPUs (AMD EPYC)."]}}